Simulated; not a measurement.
{"formula": "W2Co3Ir3", "space_group": "Pm", "property": "Bader charges", "method": {"name": "r²SCAN, with Bader's analysis of the density", "program": "our DFT code", "known_error": "In our tests on over 100 crystals, our DFT code's and VASP's mean charges of an element differed by 0.01 e in the median, and by about 0.3 e at most, in perchlorates, where our DFT code's match a calculation with all the electrons."}, "notes": ["Sites are numbered by element in the order of the structure's list, and are given only where an element's atoms differ by 0.05 e or more.", "A Bader charge is not an oxidation state: in a salt it's usually smaller, and in an alloy it also counts how the atoms share the space.", "Our own script averages the atoms' charges, and gives any maximum of the density on a bond between two like atoms of a non-metal or metalloid to those atoms.", "Electrons between the atoms, as in an electride, count as an atom's unless the density has a maximum there.", "The values leave out spin–orbit coupling.", "The remaining notes are on the crystal's structure and ground state.", "r²SCAN puts the magnetic metals Cr, Fe and Co too low in energy beside many of their compounds, so one that has been made can seem unstable, most of all where that element is among its competing phases.", "r²SCAN can give a metal moments that are too large, or that the real one lacks, and can choose the wrong order."], "caution": "The crystal's structure or ground state is in some doubt; see the notes after the results.", "values": {"mean_charges_e": {"W": 1.09, "Co": 0.1, "Ir": -0.82}, "charges_of_unlike_sites_e": {"Co1": 0.06, "Co2": 0.13, "Co3": 0.09, "Ir1": -0.87, "Ir2": -0.86, "Ir3": -0.74}, "mean_basin_volumes_Å3": {"W": 12.7, "Co": 10.4, "Ir": 16.4}}, "structure": {"cell": {"a": 5.32, "b": 4.275, "c": 5.335, "beta": 119.46}, "sites": [["W", "1a", 0, 0, 0], ["W", "1b", 0.3229, 0.5, 0.6617], ["Co", "1a", 0.4804, 0, 0.9881], ["Co", "1a", 0.991, 0, 0.496], ["Co", "1b", 0.328, 0.5, 0.1523], ["Ir", "1a", 0.4844, 0, 0.4819], ["Ir", "1b", 0.82, 0.5, 0.1598], ["Ir", "1b", 0.8375, 0.5, 0.6591]], "relaxed_in": "r²SCAN", "starting_structure": "a calculated one from the Open Quantum Materials Database"}, "ground_state": {"method": "r²SCAN", "program": "our DFT code", "energy_above_hull_meV_per_atom": 50, "magnetic_order": "antiferromagnetic", "kind_of_order_is_decided_in_this_method": false}, "notes_on_the_results": {"notes": ["The remaining notes are on the crystal's structure and ground state.", "The magnetic order is undecided, since the lowest states are too close to rank with confidence."]}, "run_times": {"this_property": ["Our DFT code, r²SCAN single point with Bader charges (16 atoms, 420 k-points, spin-polarised): 2.1 min on 16 vCPUs (AMD EPYC)."]}}